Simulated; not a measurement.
{"formula": "CaAg2GeS4", "space_group": "I-42m", "property": "band gap under pressure", "method": {"name": "r²SCAN, from cells of slightly less and more volume with the shape and atoms relaxed, at 0 K", "program": "dft", "known_error": "In our tests of r²SCAN on nine mostly stiff crystals without moments, the gap's dE/d ln V was on average 1.0 eV from the measured one and its dE/dP 7 meV per GPa, though a soft crystal's error per GPa can be many times that."}, "notes": ["The remaining notes are on the crystal's structure and ground state.", "r²SCAN puts Cu's and Ag's filled d levels too high, so such a compound's gap is typically 0.6 to 1.1 eV too narrow, and can close."], "caution": "Some of these results are doubtful; see the notes after them.", "values": {"gap_slope_with_pressure_meV_per_GPa": 5.6, "gap_slope_with_log_volume_eV": -0.29, "least_direct_gap_slope_with_log_volume_eV": 2.23, "hydrostatic_bulk_modulus_GPa": 52.0}, "structure": {"cell": {"a": 6.976, "c": 7.118}, "sites": [["Ag", "4d", 0, 0.5, 0.25], ["Ca", "2a", 0, 0, 0], ["Ge", "2b", 0, 0, 0.5], ["S", "8i", 0.1832, 0.1832, 0.3193]], "relaxed_in": "r²SCAN", "starting_structure": "a calculated one from the Open Quantum Materials Database"}, "ground_state": {"method": "r²SCAN", "program": "dft", "energy_above_hull_meV_per_atom": 37, "band_gap_eV": 0.45, "magnetic_order": "none"}, "notes_on_the_results": {"notes": ["With 2% less and more volume (steps of 0.02 in ln V), and the shape and atoms relaxed, the pressure changes by +1.09 and −0.99 GPa, which is a bulk modulus of 52.0 GPa. Each 1% of volume changes a by 0.26% and c by 0.48%.", "The r²SCAN gap changes by +7 meV when squeezed and by −5 meV when stretched, so dE/d ln V is −0.29 eV and dE/dP is 5.6 meV per GPa.", "The least direct gap changes by −43 meV when squeezed and by +46 meV when stretched, so its dE/d ln V is 2.23 eV and its dE/dP is −42.8 meV per GPa.", "Its elastic constants didn't settle whether the structure is mechanically stable, and these results are for it with its symmetry kept.", "A slope of under 1 eV in the volume is within the method's error, so even its sign is unsure."]}, "run_times": {"this_property": ["r²SCAN relaxation in a fixed cell, 5 runs (8 atoms, 6×6×6 k-mesh): from 13 s (1 step) to 30 s (4 steps) on 4 vCPUs (AMD EPYC), summing to 1.9 min.", "r²SCAN single point with band energies, 3 runs (8 atoms, 5×5×5 k-mesh, bands at 37 k-points): 13 to 14 s each on 4 vCPUs (AMD EPYC), summing to 40 s.", "Together these used 10 vCPU-minutes."]}}